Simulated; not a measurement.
{"formula": "CaGeO3", "space_group": "P-1", "property": "point defect", "of": {"defect": "interstitial H"}, "method": {"name": "DD-RSH-CAM supercell at one k-point, with the atoms relaxed from where r²SCAN left them after a search in PBEsol, and corrected for its size, with r²SCAN's changes of energy in a larger supercell of 150 atoms", "program": "VASP 6.6.1, with our DFT code for the band gap and the permittivities, and pydefect 0.10.1 for the correction", "known_error": "This sort of defect wasn't checked systematically, but donors' levels deeper than 0.1 eV were 0.4 eV from measured ones on average, and anion vacancies' 0.2 eV; those tests had no larger supercell and no relaxation in the hybrid."}, "notes": ["Charges from +1 to −1 were calculated, in a supercell of 60 atoms whose images lie 9.7 Å apart. There, at one mean-value k-point, away from Γ, VASP relaxed 40 defect structures with PBEsol, and then, with r²SCAN, the best at each charge that the defect held. A relaxation stops, often at its first step in the second functional, once it is predicted to gain under 4 meV more in the first or 8 meV in the second, and that gain is counted. One that runs out of steps may have up to 50 meV left. The size correction (after Kumagai and Oba) uses a static permittivity of 7.3 to 8.2 by axis.", "Only its likeliest places were calculated, so a lower one may have been missed. Only the nearest neighbours are listed, so longer bonds may be left out.", "In our tests on nine oxides of Zn, Cd or main-group metals, DD-RSH-CAM's gap was always wider than the measured one, by 0.7 eV on average. So this gap may be too wide, and levels may lie nearer one edge or both than is given.", "The remaining notes are on the crystal's structure and ground state.", "A real form can lie above another if it is made at high pressure or temperature. DFT can also misrank two forms, as r²SCAN puts rutile above anatase, and hcp Co above bcc.", "The gap in r²SCAN is typically 20 to 30% too narrow, by our tests."], "caution": "Some of these results are doubtful; see the notes after them.", "structure": {"cell": {"a": 7.301, "b": 7.543, "c": 8.135, "alpha": 103.48, "beta": 94.69, "gamma": 90.11}, "sites": [["Ca", "2i", 0.0305, 0.2536, 0.0124], ["Ca", "2i", 0.2586, 0.9268, 0.7078], ["Ca", "2i", 0.2613, 0.426, 0.7084], ["Ge", "2i", 0.2221, 0.5558, 0.3223], ["Ge", "2i", 0.2251, 0.1063, 0.3184], ["Ge", "2i", 0.4466, 0.7738, 0.0945], ["O", "2i", 0.026, 0.5735, 0.192], ["O", "2i", 0.0278, 0.0239, 0.1883], ["O", "2i", 0.2252, 0.6373, 0.538], ["O", "2i", 0.2304, 0.1267, 0.5321], ["O", "2i", 0.2594, 0.3197, 0.2707], ["O", "2i", 0.2892, 0.7257, 0.9194], ["O", "2i", 0.3165, 0.2292, 0.904], ["O", "2i", 0.4186, 0.6296, 0.2387], ["O", "2i", 0.421, 0.9969, 0.2261]], "relaxed_in": "r²SCAN", "starting_structure": "a measured one from the Crystallography Open Database"}, "values": {"host_band_gap_eV": 7.92, "stable_charges": [1, -1], "transition_levels": [{"charges": "+1/-1", "above_valence_band_eV": 5.83, "below_conduction_band_eV": 2.09}]}, "ground_state": {"method": "r²SCAN", "program": "our DFT code", "energy_above_hull_meV_per_atom": 12, "magnetic_order": "none"}, "notes_on_the_results": {"notes": ["VASP then relaxed the perfect cell and four of the defect's structures in DD-RSH-CAM, on the same lattice. The perfect cell's atoms moved by up to 0.07 Å, which gained 0.96 eV, and the defect's structures were given the same moves beforehand. The valence-band top is the perfect cell's highest level, moved by r²SCAN's step from its k-point to the true top. The gap of 7.92 eV is DD-RSH-CAM's by our DFT code on r²SCAN's structure, plus the 0.25 eV by which relaxing widened it at the cell's k-point. DD-RSH-CAM's share of exact exchange falls from 100% at short range to 34% at long range, which is the inverse of the crystal's electronic permittivity, and is half way between at 0.4 Å.", "With r²SCAN, VASP also relaxed the states that are stable or nearly so in a larger supercell, of 150 atoms whose images lie 12.3 Å apart, and corrected them likewise. That changed their energies by −0.01 eV at +1, −0.01 eV at 0 and +0.01 eV at −1. DD-RSH-CAM wasn't run in that cell, and its energies at those charges are given the same changes.", "As the Fermi level rises through the gap, the defect's charge goes from +1 to −1. (+1/−1) lies 5.83 eV above the valence-band top and 2.09 eV below the conduction-band bottom. It takes more than one electron at once (negative U), and there the charge 0 lies 0.68 eV higher.", "Counting from the valence-band top, the study from r²SCAN's energies, in HSE06's gap of 5.4 eV, has (+1/0) at 3.84 eV; (0/−1) unsettled at 4.19 eV. That puts (+1/0) 1.58 eV below HSE06's conduction-band bottom. That study's energy at a charge of 0 isn't plain r²SCAN's, whose self-interaction tends to spread a carrier. The trapped electron's energy is taken from its orbital, as calculated in the same structure without that carrier. Not all of that study's levels are settled.", "At a charge of +1, it has 1 O at 0.98 Å, and 2 O atoms have moved 0.8 to 0.9 Å off their sites. At a charge of −1, it has 1 Ge at 1.64 Å.", "The defect's own relaxation in DD-RSH-CAM gained 0.25 eV at +1, 0.16 eV at 0 and 0.08 eV at −1. With self-interaction taken out, the study in r²SCAN traps an electron 1.58 eV from the conduction-band bottom, at a charge of 0. Methods can differ by half an eV or more on such a carrier, even on one structure.", "From H₂ gas at 1000 K and 1 bar, whatever else that would form, H⁺ costs −4.21 eV with the Fermi level at the valence-band top.", "The remaining notes are on the crystal's structure and ground state.", "The crystal lies 12 meV per atom above another structure of this formula, one from the Materials Project in space group I4_1/a."]}, "run_times": {"this_property": ["Our DFT code, r²SCAN DFPT permittivity and Born charges with their ground state (30 atoms, 24 k-points, further k-points of its own for the field's response): 44 s on 16 vCPUs (AMD EPYC).", "Our DFT code, RPA@r²SCAN dielectric matrix at one q-point with its ground state (30 atoms, 2 k-points, 1,811 empty bands, 150 eV screening cutoff): 73 s on 16 vCPUs (AMD EPYC).", "Our DFT code, DD-RSH-CAM single point (30 atoms, 18 k-points): 4.7 min on 16 vCPUs (AMD EPYC).", "Our DFT code, DD-RSH-CAM's screened stand-in single point with band energies (30 atoms, 18 k-points, bands at 6 k-points): 7.3 min on 16 vCPUs (Intel Xeon).", "Our DFT code, r²SCAN single point (30 atoms, 24 k-points): 8 s on 16 vCPUs (AMD EPYC).", "Our DFT code, HSE06 single point with band energies (30 atoms, 18 k-points, bands at 6 k-points): 3.8 min on 16 vCPUs (AMD EPYC).", "Our DFT code, r²SCAN single point with band energies (30 atoms, 48 k-points, bands at 4 k-points): 12 s on 16 vCPUs (AMD EPYC).", "Our DFT code, r²SCAN DFPT Γ-point phonons, permittivity and Born charges with their ground state (30 atoms, 24 k-points, further k-points of its own for the field's response): 2.0 min on 16 vCPUs (AMD EPYC).", "pydefect, finite-size charge corrections, 48 runs: 1 to 4 s each on 4 vCPUs, summing to 85 s.", "Its runs, timed or not, include those on the perfect crystal, and the semilocal search for the defect's structures."]}}